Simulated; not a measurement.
{"formula": "Y3ScMg", "space_group": "C2/m", "property": "magnetic ground state among collinear orders", "method": {"name": "r²SCAN", "program": "dft", "known_error": "On metals with no moment on V to Ni or in an f shell in our tests, it told rightly whether a magnet has a net moment or is an antiferromagnet in 4 of 7, gave moments to 7 of 18 that have no magnetic order, and made weak magnets' moments several times too large. Its competing phases and elements may have used any of our builds. Put on one zero, their energies agreed within 0.13 meV per atom in nine of ten, but about one magnetic run in fifty ended in another state."}, "notes": ["The moments are spins alone, and a site's is that within a sphere whose radius is about 0.4 of its atom's shortest bond.", "A label such as Y1 counts that element's sites, in the structure's order.", "r²SCAN can give a metal moments that are too large, or that the real one lacks, and can choose the wrong order."], "caution": "Some of these results are doubtful; see the notes after them.", "values": {"magnetic_order": "antiferromagnetic", "kind_of_order_is_decided_in_this_method": true, "net_moment_μB_per_formula_unit": 0.0, "site_moments_μB": {"Y1": [0.26, -0.26], "Y2": [0.38, -0.38], "Sc": [0.19, -0.19]}, "list_of_orders": [{"order": "the ground state's order (spins opposed in all of the Sc–Sc pairs at 3.25 Å, all of the Y1–Y1 pairs at 3.37 Å, none of the Y2–Y2 pairs at 3.40 Å, none of the Sc–Y1 pairs at 3.42 Å, all at 3.46 Å and all of the Sc–Y2 pairs at 5.84 Å)", "energy_meV_per_magnetic_atom": -16.3}, {"order": "spins opposed in all of the Sc–Sc pairs at 3.25 Å, none of the Y2–Y2 pairs at 3.40 Å and all of the Sc–Y2 pairs at 5.84 Å (0.2 μB on only 1/3 of the Y)", "energy_meV_per_magnetic_atom": -12.7}, {"order": "spins opposed in all of the Sc–Sc pairs at 3.25 Å, all of the Y2–Y2 pairs at 3.40 Å and all of the Sc–Y2 pairs at 5.84 Å (0.3 μB on only 1/3 of the Y and 0.3 μB on Sc)", "energy_meV_per_magnetic_atom": -10.5}, {"order": "parallel spins", "energy_meV_per_magnetic_atom": 0}]}, "structure": {"cell": {"a": 12.807, "b": 3.549, "c": 14.023, "beta": 110.61}, "sites": [["Y", "4i", 0.0118, 0, 0.3833], ["Y", "4i", 0.1211, 0, 0.9773], ["Y", "4i", 0.3856, 0, 0.794], ["Sc", "4i", 0.2906, 0, 0.4214], ["Mg", "4i", 0.3316, 0, 0.2017]], "relaxed_in": "r²SCAN", "starting_structure": "a calculated one from the Alexandria database"}, "ground_state": {"method": "r²SCAN", "program": "dft", "energy_above_hull_meV_per_atom": 60}, "notes_on_the_results": {"notes": ["By their coarse meshes of k-points, the list's energies can be several meV off.", "Spins are opposed in all of the Sc–Sc pairs at 3.27 Å and in none of the Y2–Y2 pairs at 3.38 Å. The spins form alternating (001) layers, 2.6 to 5.3 Å apart.", "This is the lowest state found from 41 collinear starts. The list's distances and energies, per magnetic atom, are from rougher runs with fewer k-points, on the structure relaxed from parallel spins. With the two compared states relaxed and with the full k-points, this state lies 17.2 meV per magnetic atom below parallel spins. The list leaves out further states, from −9.7 up. The atoms that count as magnetic here are 2/3 of the Y and all of the Sc."]}}